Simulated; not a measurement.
{"series": "Ions by the loss of X from Al(OH)2X, in the gas", "what_changes": "the ligand X", "about": "These values are gathered from the members' own records, and the series may have further members that aren't given here. A pair of members is compared in the methods that have both. The methods disagree on it if two put it in opposite orders, each by more than any stated margin, and it's otherwise too close to tell if one is within that margin. Signs are counted likewise. A percentage is null where the mean size is within the margin. Agreement between methods doesn't show that they're right.", "quantities": [{"quantity": "the threshold at 0 K of dissociative attachment, with the electron on what is lost, in eV", "methods_and_checks": ["A threshold is the least energy that an electron has to bring for the parts at rest, with no barrier or resonance calculated, and a negative one means that the step gives out energy. Single points in PySCF, in a triple-zeta basis with diffuse functions (quadruple zeta for CCSD(T)), on ωB97X-D3(BJ) structures, with a shared spin–orbit shift and, unless the value is vertical, zero-point energy. A member may never have been made. Each ion has the lowest form that any start reached. Other isomers weren't searched for, and may lie lower. Thresholds of attachment aren't checked against measurements."], "members": [{"member": "e⁻ + AlH(OH)2 → Al(OH)2 + H⁻ (X = H)", "ωB97M-V": 2.96, "PBE0-D3(BJ)": 2.86, "r²SCAN-D4": 2.78, "B2GP-PLYP-D3(BJ)": 3.07, "CCSD(T)": 2.95}, {"member": "e⁻ + AlMe(OH)2 → Al(OH)2 + CH3⁻ (X = Me)", "ωB97M-V": 3.65, "PBE0-D3(BJ)": 3.52, "r²SCAN-D4": 3.42, "B2GP-PLYP-D3(BJ)": 3.57, "CCSD(T)": 3.54}, {"member": "e⁻ + AlF(OH)2 → Al(OH)2 + F⁻ (X = F)", "ωB97M-V": 3.44, "PBE0-D3(BJ)": 3.25, "r²SCAN-D4": 3.3, "B2GP-PLYP-D3(BJ)": 3.36, "CCSD(T)": 3.46}, {"member": "e⁻ + AlCl(OH)2 → Al(OH)2 + Cl⁻ (X = Cl)", "ωB97M-V": 1.59, "PBE0-D3(BJ)": 1.44, "r²SCAN-D4": 1.43, "B2GP-PLYP-D3(BJ)": 1.54, "CCSD(T)": 1.59}, {"member": "e⁻ + Al(OH)3 → Al(OH)2 + OH⁻ (X = OH, hydroxo)", "ωB97M-V": 3.86, "PBE0-D3(BJ)": 3.68, "r²SCAN-D4": 3.67, "B2GP-PLYP-D3(BJ)": 3.76, "CCSD(T)": 3.78}], "agreement": {"margin": 0.05, "all methods": {"on_each_member's_sign": {"agree": 5, "disagree": 0}, "on_each_pair's_order": {"agree": 10, "disagree": 0}}, "PBE0-D3(BJ) against ωB97M-V": {"on_each_member's_sign": {"agree": 5, "disagree": 0}, "on_each_pair's_order": {"agree": 10, "disagree": 0}, "mean_difference": -0.15, "mean_absolute_difference_as_percent_of_the_mean_size": 4.8, "mean_absolute_difference_in_changes_between_members_as_percent_of_their_mean_size": 4.4}, "r²SCAN-D4 against ωB97M-V": {"on_each_member's_sign": {"agree": 5, "disagree": 0}, "on_each_pair's_order": {"agree": 10, "disagree": 0}, "mean_difference": -0.18, "mean_absolute_difference_as_percent_of_the_mean_size": 5.8, "mean_absolute_difference_in_changes_between_members_as_percent_of_their_mean_size": 4.0}, "B2GP-PLYP-D3(BJ) against ωB97M-V": {"on_each_member's_sign": {"agree": 5, "disagree": 0}, "on_each_pair's_order": {"agree": 10, "disagree": 0}, "mean_difference": -0.04, "mean_absolute_difference_as_percent_of_the_mean_size": 2.7, "mean_absolute_difference_in_changes_between_members_as_percent_of_their_mean_size": 8.6}, "CCSD(T) against ωB97M-V": {"on_each_member's_sign": {"agree": 5, "disagree": 0}, "on_each_pair's_order": {"agree": 10, "disagree": 0}, "mean_difference": -0.036, "mean_absolute_difference_as_percent_of_the_mean_size": 1.4, "mean_absolute_difference_in_changes_between_members_as_percent_of_their_mean_size": 6.5}}}, {"quantity": "the threshold at 0 K of dissociative ionisation, in eV", "methods_and_checks": ["A threshold is the least energy that an electron has to bring for the parts at rest, with no barrier or resonance calculated, and a negative one means that the step gives out energy. Single points in PySCF, in a triple-zeta basis with diffuse functions (quadruple zeta for CCSD(T)), on ωB97X-D3(BJ) structures, with a shared spin–orbit shift and, unless the value is vertical, zero-point energy. A member may never have been made. Each ion has the lowest form that any start reached. Other isomers weren't searched for, and may lie lower. The check that follows covers only the members that are marked as within it. On 16 measured thresholds of dissociative ionisation (of halomethanes, three hydrides and three carbonyls), ωB97M-V is off by a mean of 0.25 eV (2.1%), which passes the limit of 3% that was set beforehand, as do its trends."], "members": [{"member": "e⁻ + AlH(OH)2 → Al(OH)2⁺ + H + 2 e⁻ (X = H)", "note": "Al(OH)2⁺ keeps 2 imaginary modes, of up to 89i cm⁻¹, which pushing the atoms that way didn't remove.", "ωB97M-V": 10.87, "PBE0-D3(BJ)": 10.83, "r²SCAN-D4": 10.87, "B2GP-PLYP-D3(BJ)": 10.81, "CCSD(T)": 10.92}, {"member": "e⁻ + AlMe(OH)2 → Al(OH)2⁺ + CH3 + 2 e⁻ (X = Me)", "note": "Al(OH)2⁺ keeps 2 imaginary modes, of up to 89i cm⁻¹, which pushing the atoms that way didn't remove.", "ωB97M-V": 10.84, "PBE0-D3(BJ)": 10.83, "r²SCAN-D4": 10.71, "B2GP-PLYP-D3(BJ)": 10.75, "CCSD(T)": 10.84}, {"member": "e⁻ + AlF(OH)2 → Al(OH)2⁺ + F + 2 e⁻ (X = F)", "note": "Al(OH)2⁺ keeps 2 imaginary modes, of up to 89i cm⁻¹, which pushing the atoms that way didn't remove.", "ωB97M-V": 13.92, "PBE0-D3(BJ)": 13.86, "r²SCAN-D4": 14.0, "B2GP-PLYP-D3(BJ)": 13.94, "CCSD(T)": 14.05}, {"member": "e⁻ + AlCl(OH)2 → Al(OH)2⁺ + Cl + 2 e⁻ (X = Cl)", "note": "Al(OH)2⁺ keeps 2 imaginary modes, of up to 89i cm⁻¹, which pushing the atoms that way didn't remove.", "ωB97M-V": 12.32, "PBE0-D3(BJ)": 12.35, "r²SCAN-D4": 12.42, "B2GP-PLYP-D3(BJ)": 12.27, "CCSD(T)": 12.36}, {"member": "e⁻ + Al(OH)3 → Al(OH)2⁺ + OH + 2 e⁻ (X = OH, hydroxo)", "note": "Al(OH)2⁺ keeps 2 imaginary modes, of up to 89i cm⁻¹, which pushing the atoms that way didn't remove.", "ωB97M-V": 12.71, "PBE0-D3(BJ)": 12.65, "r²SCAN-D4": 12.7, "B2GP-PLYP-D3(BJ)": 12.72, "CCSD(T)": 12.81}], "agreement": {"margin": 0.05, "all methods": {"on_each_member's_sign": {"agree": 5, "disagree": 0}, "on_each_pair's_order": {"agree": 9, "disagree": 0, "too_close_to_tell": 1}}, "PBE0-D3(BJ) against ωB97M-V": {"on_each_member's_sign": {"agree": 5, "disagree": 0}, "on_each_pair's_order": {"agree": 9, "disagree": 0, "too_close_to_tell": 1}, "mean_difference": -0.028, "mean_absolute_difference_as_percent_of_the_mean_size": 0.3, "mean_absolute_difference_in_changes_between_members_as_percent_of_their_mean_size": 2.9}, "r²SCAN-D4 against ωB97M-V": {"on_each_member's_sign": {"agree": 5, "disagree": 0}, "on_each_pair's_order": {"agree": 9, "disagree": 0, "too_close_to_tell": 1}, "mean_difference": 0.008, "mean_absolute_difference_as_percent_of_the_mean_size": 0.5, "mean_absolute_difference_in_changes_between_members_as_percent_of_their_mean_size": 6.9}, "B2GP-PLYP-D3(BJ) against ωB97M-V": {"on_each_member's_sign": {"agree": 5, "disagree": 0}, "on_each_pair's_order": {"agree": 9, "disagree": 0, "too_close_to_tell": 1}, "mean_difference": -0.034, "mean_absolute_difference_as_percent_of_the_mean_size": 0.4, "mean_absolute_difference_in_changes_between_members_as_percent_of_their_mean_size": 3.6}, "CCSD(T) against ωB97M-V": {"on_each_member's_sign": {"agree": 5, "disagree": 0}, "on_each_pair's_order": {"agree": 9, "disagree": 0, "too_close_to_tell": 1}, "mean_difference": 0.064, "mean_absolute_difference_as_percent_of_the_mean_size": 0.5, "mean_absolute_difference_in_changes_between_members_as_percent_of_their_mean_size": 4.0}}}, {"quantity": "the threshold at 0 K of dissociative attachment, with the electron on what remains, in eV", "methods_and_checks": ["A threshold is the least energy that an electron has to bring for the parts at rest, with no barrier or resonance calculated, and a negative one means that the step gives out energy. Single points in PySCF, in a triple-zeta basis with diffuse functions (quadruple zeta for CCSD(T)), on ωB97X-D3(BJ) structures, with a shared spin–orbit shift and, unless the value is vertical, zero-point energy. A member may never have been made. Each ion has the lowest form that any start reached. Other isomers weren't searched for, and may lie lower. Thresholds of attachment aren't checked against measurements."], "members": [{"member": "e⁻ + AlH(OH)2 → Al(OH)2⁻ + H (X = H)", "ωB97M-V": 2.23, "PBE0-D3(BJ)": 2.12, "r²SCAN-D4": 2.24, "B2GP-PLYP-D3(BJ)": 2.25, "CCSD(T)": 2.21}, {"member": "e⁻ + AlMe(OH)2 → Al(OH)2⁻ + CH3 (X = Me)", "ωB97M-V": 2.2, "PBE0-D3(BJ)": 2.13, "r²SCAN-D4": 2.07, "B2GP-PLYP-D3(BJ)": 2.19, "CCSD(T)": 2.13}, {"member": "e⁻ + AlF(OH)2 → Al(OH)2⁻ + F (X = F)", "ωB97M-V": 5.28, "PBE0-D3(BJ)": 5.15, "r²SCAN-D4": 5.36, "B2GP-PLYP-D3(BJ)": 5.38, "CCSD(T)": 5.34}, {"member": "e⁻ + AlCl(OH)2 → Al(OH)2⁻ + Cl (X = Cl)", "ωB97M-V": 3.68, "PBE0-D3(BJ)": 3.64, "r²SCAN-D4": 3.78, "B2GP-PLYP-D3(BJ)": 3.71, "CCSD(T)": 3.65}, {"member": "e⁻ + Al(OH)3 → Al(OH)2⁻ + OH (X = OH, hydroxo)", "ωB97M-V": 4.06, "PBE0-D3(BJ)": 3.94, "r²SCAN-D4": 4.06, "B2GP-PLYP-D3(BJ)": 4.16, "CCSD(T)": 4.1}], "agreement": {"margin": 0.05, "all methods": {"on_each_member's_sign": {"agree": 5, "disagree": 0}, "on_each_pair's_order": {"agree": 9, "disagree": 0, "too_close_to_tell": 1}}, "PBE0-D3(BJ) against ωB97M-V": {"on_each_member's_sign": {"agree": 5, "disagree": 0}, "on_each_pair's_order": {"agree": 9, "disagree": 0, "too_close_to_tell": 1}, "mean_difference": -0.094, "mean_absolute_difference_as_percent_of_the_mean_size": 2.7, "mean_absolute_difference_in_changes_between_members_as_percent_of_their_mean_size": 2.9}, "r²SCAN-D4 against ωB97M-V": {"on_each_member's_sign": {"agree": 5, "disagree": 0}, "on_each_pair's_order": {"agree": 9, "disagree": 0, "too_close_to_tell": 1}, "mean_difference": 0.012, "mean_absolute_difference_as_percent_of_the_mean_size": 1.8, "mean_absolute_difference_in_changes_between_members_as_percent_of_their_mean_size": 6.8}, "B2GP-PLYP-D3(BJ) against ωB97M-V": {"on_each_member's_sign": {"agree": 5, "disagree": 0}, "on_each_pair's_order": {"agree": 9, "disagree": 0, "too_close_to_tell": 1}, "mean_difference": 0.048, "mean_absolute_difference_as_percent_of_the_mean_size": 1.5, "mean_absolute_difference_in_changes_between_members_as_percent_of_their_mean_size": 3.8}, "CCSD(T) against ωB97M-V": {"on_each_member's_sign": {"agree": 5, "disagree": 0}, "on_each_pair's_order": {"agree": 9, "disagree": 0, "too_close_to_tell": 1}, "mean_difference": -0.004, "mean_absolute_difference_as_percent_of_the_mean_size": 1.3, "mean_absolute_difference_in_changes_between_members_as_percent_of_their_mean_size": 4.1}}}]}